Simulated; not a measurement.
{"formula": "ZrTiBi4", "space_group": "I422", "property": "plasma frequency and Fermi velocity", "method": {"name": "r²SCAN+rVV10", "program": "The DFT code and BoltzTraP2 26.3.1", "known_error": "In our tests on 28 metals, its plasma frequencies missed the measured ones by 13% in the median and were mostly too high, most of all in the magnets Fe and FeSn, at 1.7 and 2.6 times the measured."}, "notes": ["BoltzTraP2 interpolated the bands from 834 irreducible k-points. The sums over the Fermi surface are at 300 K, without spin–orbit coupling. The plasma frequency is Drude's, unscreened. All electrons are taken to have one mean free path λ, which isn't calculated. Correlations that make electrons heavier are left out."], "structure": {"cell": {"a": 7.056, "c": 6.063}, "sites": [["Zr", "2a", 0, 0, 0], ["Ti", "2b", 0, 0, 0.5], ["Bi", "8j", 0.346, 0.846, 0.25]], "relaxed_in": "r²SCAN+rVV10", "starting_structure": "a calculated one from the Open Quantum Materials Database"}, "values": {"plasma_frequency_eV": 2.09, "rms_fermi_velocity_1e5_m_per_s": 3.81, "resistivity_times_mean_free_path_1e-16_ohm_m2": 45.1, "lowest_plasma_frequency_eV": 1.79, "highest_plasma_frequency_eV": 2.6, "resistivity_times_mean_free_path_along_best_axis_1e-16_ohm_m2": 29.6, "resistivity_times_mean_free_path_along_worst_axis_1e-16_ohm_m2": 61.0}, "ground_state": {"method": "r²SCAN+rVV10", "program": "dft", "energy_above_hull_meV_per_atom": 17, "magnetic_order": "none"}, "notes_on_the_results": {"notes": ["The plasma frequency is 1.79 eV in the ab plane and 2.60 along c, with a root mean square of 2.09. On their own k-mesh, these sums have 0.29 states per eV and atom at the Fermi level.", "The resistivity times λ is 61.0 × 10⁻¹⁶ Ω m² in the ab plane and 29.6 along c, with a harmonic mean of 45.1.", "The remaining notes are on the crystal's structure and ground state.", "Spin–orbit coupling takes the ground state's density of states at the Fermi level from 0.32 to 0.49 per eV per atom."]}, "run_times": {"this_property": ["r²SCAN+rVV10 single point with band energies, 2 runs (6 atoms, 7×7×7 k-mesh): 19 s (bands at 59 k-points) and 27 s (bands at 126 k-points) on 4 vCPUs (AMD EPYC).", "r²SCAN+rVV10 single point with band energies, 5 runs (6 atoms, 7×7×7 k-mesh): from 12 s to 21 s (both of those: bands at 320 k-points) on 16 vCPUs (AMD EPYC), summing to 85 s.", "BoltzTraP2, band interpolation and Boltzmann transport, 4 runs (6 atoms, 5 bands): from 3 s (59 irreducible k-points) to 7 s (834 irreducible k-points) on 4 vCPUs (Intel Xeon), summing to 19 s.", "Together these used 27 vCPU-minutes."]}}